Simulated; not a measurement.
{"material": "Al0.83Sc0.17N with La on 2.08% of the cation sites, stress-free", "wanted": "its permittivity, stiffness and piezoelectric constants", "series": ["Wurtzites with 1 La on cation sites, in a cell of 48 formula units, stress-free: the host changes", "Al0.83Sc0.17N with 1 X on cation sites, in a cell of 48 formula units, stress-free: the element X changes", "Al0.83Sc0.17N with n La on cation sites, in a cell of 48 formula units, stress-free: the number n changes"], "method": "Plane-wave PAW DFT in our DFT code, at 0 K, in a neutral periodic cell of 48 formula units, Al39Sc8LaN48, with a smooth cutoff centred at 570 eV (510 in HSE06). Structures were searched with the learned potential PET-MAD, and relaxed on the forces of r²SCAN+rVV10. The cations are in one fixed quasi-random arrangement. The cell's a and c are relaxed, and it keeps its hexagonal shape. Values in r²SCAN, PBEsol, LDA and HSE06 are each relaxed again in that functional, on its own lattice. Gaps are between the last filled and the first empty level on four k-points that include Γ, after a search for lower electronic states. Optical permittivities and Born charges are by perturbation theory, on k-points that our DFT code refines. The ions' harmonic response, the stiffness and the Berry phases are by finite differences on the k-point (¼, ¼, ¼), and in HSE06 on those four points.", "definitions": "Permittivities are relative and at fixed strain, stiffnesses are at fixed field, and piezoelectric constants are the proper ones. All are those of one domain, with no part from moving walls, hopping defects or a change of phase. Axis 3 is c, from a cation to the anion that it bonds along c, and the tensors are averaged about it. d33f = e33/C33 and e31f = e31 − e33·C13/C33 are a clamped film's, kt² = e33²/(e33² + ε₀·ε33·C33), and the sound speed is the longitudinal one at open circuit. The effective polar frequency is that at which one vibration with all the Born charges' strength would give the ions' part of the permittivity. The shifts are means along axis 3, for a field or a strain along it, and linearity is tested only there. Coordinations are Hoppe's effective ones.", "known_errors": ["Mean errors of r²SCAN+rVV10 against measurements at room temperature, with marks that were set beforehand: undoped wurtzites' stiffness, 5% on 15 values (mark 10%); undoped wurtzites' piezoelectric constants, 17% on 6 values (mark 20%); undoped wurtzites' static permittivity, 8% on 5 values (mark 15%); AlScN's stiffness, 5% on 14 values (mark 10%) and 8% on 6 changes with doping (mark 50%); AlScN's piezoelectric constants e, 10% on 11 values (mark 20%) and 22% on 2 changes with doping (mark 50%); AlScN's piezoelectric constants d, 13% on 7 values (mark 30%); d33 in wurtzite alloys other than AlScN, 57% on 4 values (mark 30%), which misses; their gain in d33, 37% on 6 changes with doping (mark 50%); AlN alloys' coupling, 36% on 7 values (mark 30%) and 65% on 2 changes with doping (mark 50%), which misses; AlN alloys' sound speed, 6% on 5 values (mark 7%) and 20% on 3 changes with doping (mark 50%); AlN alloys' static permittivity, 19% on 8 values (mark 20%); wurtzites' optical permittivity, 12% on 11 values (mark 10%) and 37% on 5 changes with doping (mark 50%), which misses.", "For AlN and its alloys alone, the sizes were off by these amounts: static permittivity −35 to +15% (9 values); constants e −13 to +24% (14 values); constants d −22 to +28% (9 values); coupling −4 to +94% (7 values); stiffness −16 to +14% (19 values); optical permittivity −6 to −3% (3 values).", "Most alloys' measured values are films' or resonators', and laboratories differ by up to about half, so that error may not all be the method's. Strained films, GaN's piezoelectric constants and hosts other than AlN, GaN and ZnO weren't checked against measurements.", "Against denser k-meshes, in three alloys, the semilocal permittivities, stiffnesses and e33 moved by 0.2% at most, and the shears' e by under 2%.", "In 8 polar cells VASP, along our DFT code's patterns of shifts, differed on average by 12.6% in the ions' part of ε33, 1.2% in e33 and 0.3% in C33.", "In 12 nitride alloys, the standard deviation between two or three quasi-random arrangements was 0 to 8% in e33, 1 to 12% in d33f and 0 to 5% in ε33."], "phases": {"wurtzite": {"static_permittivity_33": {"r²SCAN+rVV10": 11.33, "r²SCAN": 11.35, "PBEsol": 12.1, "LDA": 11.87, "HSE06": 11.2}, "static_permittivity_11": {"r²SCAN+rVV10": 9.06, "r²SCAN": 9.09, "PBEsol": 9.62, "LDA": 9.43, "HSE06": 8.91}, "optical_permittivity_33": {"r²SCAN+rVV10": 4.9, "r²SCAN": 4.88, "PBEsol": 5.36, "LDA": 5.28, "HSE06": 4.72}, "optical_permittivity_11": {"r²SCAN+rVV10": 4.74, "r²SCAN": 4.72, "PBEsol": 5.15, "LDA": 5.09, "HSE06": 4.56}, "e33_C_per_m2": {"r²SCAN+rVV10": 1.96, "r²SCAN": 1.89, "PBEsol": 2.05, "LDA": 2.16, "HSE06": 1.96}, "e31_C_per_m2": {"r²SCAN+rVV10": -0.66, "r²SCAN": -0.63, "PBEsol": -0.69, "LDA": -0.72, "HSE06": -0.65}, "e15_C_per_m2": {"r²SCAN+rVV10": -0.36, "r²SCAN": -0.34, "PBEsol": -0.37, "LDA": -0.39, "HSE06": -0.35}, "d33_pm_per_V": {"r²SCAN+rVV10": 10.7, "r²SCAN": 10.1, "PBEsol": 12.8, "LDA": 13.3, "HSE06": 10.8}, "d31_pm_per_V": {"r²SCAN+rVV10": -4.1, "r²SCAN": -3.9, "PBEsol": -5.0, "LDA": -5.1, "HSE06": -4.2}, "d15_pm_per_V": {"r²SCAN+rVV10": -3.6, "r²SCAN": -3.4, "PBEsol": -4.0, "LDA": -4.1, "HSE06": -3.4}, "d33f_pm_per_V": {"r²SCAN+rVV10": 6.99, "r²SCAN": 6.7, "PBEsol": 8.03, "LDA": 8.2, "HSE06": 7.05}, "e31f_C_per_m2": {"r²SCAN+rVV10": -1.53, "r²SCAN": -1.45, "PBEsol": -1.67, "LDA": -1.78, "HSE06": -1.53}, "thickness_coupling_kt2_percent": {"r²SCAN+rVV10": 12.0, "r²SCAN": 11.2, "PBEsol": 13.3, "LDA": 14.4, "HSE06": 12.2}, "C33_GPa": {"r²SCAN+rVV10": 280, "r²SCAN": 281, "PBEsol": 255, "LDA": 263, "HSE06": 278}, "C11_GPa": {"r²SCAN+rVV10": 335, "r²SCAN": 334, "PBEsol": 314, "LDA": 328, "HSE06": 337}, "C12_GPa": {"r²SCAN+rVV10": 143, "r²SCAN": 140, "PBEsol": 139, "LDA": 148, "HSE06": 142}, "C13_GPa": {"r²SCAN+rVV10": 124, "r²SCAN": 121, "PBEsol": 122, "LDA": 130, "HSE06": 124}, "C44_GPa": {"r²SCAN+rVV10": 101, "r²SCAN": 101, "PBEsol": 93, "LDA": 96, "HSE06": 102}, "sound_speed_along_c_km_per_s": {"r²SCAN+rVV10": 9.6, "r²SCAN": 9.6, "PBEsol": 9.25, "LDA": 9.34, "HSE06": 9.58}, "gap_eV": {"r²SCAN+rVV10": 3.76, "r²SCAN": 3.79, "PBEsol": 3.27, "LDA": 3.3, "HSE06": 4.68}, "lattice_constants_A": {"r²SCAN+rVV10": [3.194, 5.039], "r²SCAN": [3.198, 5.049], "PBEsol": [3.201, 5.036], "LDA": [3.176, 4.993], "HSE06": [3.196, 5.034]}, "what_explains_them_in_r²SCAN+rVV10": {"c_over_a": 1.578, "mean_u": 0.3861, "least_and_most_buckling_of_a_column_A": [0.35, 0.66], "volume_per_cation_site_A3": 22.26, "density_g_per_cm3": 3.455, "by_element": {"Al": {"coordination": 4.0, "bond_A": 1.903, "bader_charge_e": 2.49, "born_charge_11_33_e": [2.59, 2.73], "shift_against_N_pm_per_MV_per_cm": 0.25, "shift_against_N_pm_per_percent_of_strain": 0.95}, "La": {"coordination": 4.0, "bond_A": 2.285, "bader_charge_e": 1.77, "born_charge_11_33_e": [3.79, 3.86], "shift_against_N_pm_per_MV_per_cm": 0.25, "shift_against_N_pm_per_percent_of_strain": 1.22}, "Sc": {"coordination": 4.0, "bond_A": 2.064, "bader_charge_e": 1.88, "born_charge_11_33_e": [3.0, 3.18], "shift_against_N_pm_per_MV_per_cm": 0.39, "shift_against_N_pm_per_percent_of_strain": 2.32}, "N": {"coordination": 3.8, "bond_A": 1.921, "bader_charge_e": -2.38, "born_charge_11_33_e": [-2.68, -2.83]}}, "largest_shear_stress_that_the_held_shape_leaves_GPa": 0.3, "effective_polar_frequency_11_33_per_cm": [621, 538], "ions'_part_of_the_permittivity_33": {"linear": 6.43, "between fields of ±1 MV/cm": 6.42}, "with_the_ions_clamped": {"e33_C_per_m2": -0.52, "C33_GPa": 405}, "ions'_part_of_e33_C_per_m2": {"linear": 2.47, "between strains of ±0.5%": 2.47}}}}, "changes": {"from": "AlN with Sc on 16.7% of the cation sites, stress-free", "the wurtzite phase's static permittivity along c": {"r²SCAN+rVV10": 0.41, "r²SCAN": 0.41, "PBEsol": 0.44, "LDA": 0.46, "HSE06": 0.34, "methods_agree_on_the_sign": "yes"}, "the wurtzite phase's e33, in C/m²": {"r²SCAN+rVV10": -0.03, "r²SCAN": -0.03, "PBEsol": -0.03, "LDA": -0.02, "HSE06": -0.05, "methods_agree_on_the_sign": "yes"}, "the wurtzite phase's d33 with its plane clamped, in pm/V": {"r²SCAN+rVV10": 0.01, "r²SCAN": -0.01, "PBEsol": 0.04, "LDA": 0.1, "HSE06": -0.06, "methods_agree_on_the_sign": "no"}, "the wurtzite phase's thickness coupling kt², in %": {"r²SCAN+rVV10": -0.6, "r²SCAN": -0.6, "PBEsol": -0.5, "LDA": -0.5, "HSE06": -0.7, "methods_agree_on_the_sign": "yes"}, "the wurtzite phase's C33, in GPa": {"r²SCAN+rVV10": -5, "r²SCAN": -6, "PBEsol": -5, "LDA": -6, "HSE06": -5, "methods_agree_on_the_sign": "yes"}}, "r²SCAN+rVV10_structure_of_the_wurtzite_phase": {"cell_A": [[9.581, 0.0, 0.0], [0.0, 11.064, 0.0], [0.0, 0.0, 10.078]], "fractional_positions": {"Al": "0.0021 0.0019 0.0010; 0.1663 0.2463 0.9995; 0.9998 0.1624 0.2494; 0.1631 0.4008 0.2477; 0.9956 0.9997 0.4998; 0.1607 0.2494 0.5002; 0.9988 0.1664 0.7500; 0.1651 0.4087 0.7533; 0.0033 0.4935 0.9889; 0.1670 0.7566 0.9912; 0.1658 0.9264 0.2472; 0.9963 0.4947 0.5185; 0.1617 0.7563 0.5163; 0.9977 0.6664 0.7485; 0.1626 0.9245 0.7546; 0.3312 0.0010 0.0023; 0.4998 0.2510 0.0023; 0.3345 0.1713 0.2484; 0.5028 0.4094 0.2502; 0.5043 0.2474 0.4980; 0.3323 0.1628 0.7514; 0.3306 0.4929 0.0080; 0.4986 0.7522 0.9969; 0.5027 0.9246 0.2522; 0.5073 0.7542 0.5048; 0.4999 0.9192 0.7492; 0.8334 0.2487 0.9969; 0.6662 0.1646 0.2537; 0.6718 0.9996 0.5023; 0.8342 0.2489 0.5039; 0.6677 0.1656 0.7475; 0.8341 0.4148 0.7540; 0.6639 0.4994 0.9974; 0.8351 0.7538 0.9896; 0.8311 0.9256 0.2520; 0.6746 0.5012 0.5053; 0.8317 0.7515 0.5174; 0.6712 0.6701 0.7534; 0.8383 0.9195 0.7495", "La": "0.0019 0.6666 0.2552", "Sc": "0.3314 0.0016 0.4916; 0.5013 0.4109 0.7454; 0.3360 0.6737 0.2386; 0.3291 0.4968 0.4836; 0.3337 0.6670 0.7483; 0.6676 0.0003 0.9953; 0.8321 0.4060 0.2451; 0.6640 0.6737 0.2440", "N": "0.9989 0.0018 0.1912; 0.1659 0.2401 0.1887; 0.9974 0.1642 0.4409; 0.1442 0.4095 0.4364; 0.9995 0.0039 0.6889; 0.1653 0.2453 0.6912; 0.9998 0.1668 0.9396; 0.1708 0.4101 0.9405; 0.0108 0.4741 0.1714; 0.1793 0.7757 0.1732; 0.9986 0.6633 0.4889; 0.1495 0.9109 0.4357; 0.0014 0.4945 0.7066; 0.1560 0.7619 0.7035; 0.0016 0.6643 0.9447; 0.1663 0.9239 0.9418; 0.3355 0.0068 0.1987; 0.5029 0.2465 0.1923; 0.3318 0.1836 0.4362; 0.5191 0.4110 0.4424; 0.3310 0.9987 0.6974; 0.4991 0.2327 0.6850; 0.3346 0.1665 0.9430; 0.4964 0.4161 0.9515; 0.3303 0.4830 0.2031; 0.5006 0.7704 0.1817; 0.3315 0.6843 0.4543; 0.5146 0.9143 0.4406; 0.3200 0.4911 0.6872; 0.5142 0.7572 0.6920; 0.3331 0.6608 0.9594; 0.4862 0.9127 0.9364; 0.6654 0.0049 0.2017; 0.8320 0.2306 0.1852; 0.6704 0.1650 0.4441; 0.8356 0.4157 0.4547; 0.6700 0.0000 0.6957; 0.8333 0.2496 0.6932; 0.6648 0.1794 0.9347; 0.8307 0.4153 0.9434; 0.6553 0.4960 0.1836; 0.8211 0.7749 0.1729; 0.6715 0.6670 0.4533; 0.8340 0.9137 0.4447; 0.6797 0.5072 0.6941; 0.8330 0.7542 0.7039; 0.6654 0.6673 0.9434; 0.8485 0.9161 0.9340"}}, "run_times": ["one phase's search with PET-MAD, and its r²SCAN+rVV10 relaxations in our DFT code, 2 runs (96 atoms): 96 to 139 s each on 8 vCPUs (AMD EPYC).", "r²SCAN+rVV10 relaxations and responses to fields and strains, for 1 phase, in our DFT code (96 atoms): 522 s on 16 vCPUs (AMD EPYC).", "the phases relaxed again in r²SCAN, in our DFT code, with steps from PET-MAD (96 atoms): 40 s on 8 vCPUs (AMD EPYC).", "r²SCAN relaxations and responses to fields and strains, for 1 phase, in our DFT code (96 atoms): 278 s on 16 vCPUs (AMD EPYC).", "the phases relaxed again in PBEsol, in our DFT code, with steps from PET-MAD (96 atoms): 22 s on 8 vCPUs (AMD EPYC).", "PBEsol relaxations and responses to fields and strains, for 1 phase, in our DFT code (96 atoms): 249 s on 16 vCPUs (AMD EPYC).", "the phases relaxed again in LDA, in our DFT code, with steps from PET-MAD (96 atoms): 31 s on 8 vCPUs (AMD EPYC).", "LDA relaxations and responses to fields and strains, for 1 phase, in our DFT code (96 atoms): 244 s on 16 vCPUs (AMD EPYC).", "HSE06 relaxations and responses to fields and strains, for 1 phase, in our DFT code (96 atoms): 171 s on one H200."]}